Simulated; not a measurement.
{"formula": "C5H5CoN5O3", "space_group": "P-1", "property": "electric field gradients and quadrupole couplings", "method": {"name": "r²SCAN+rVV10", "program": "dft", "known_error": "In our tests on 74 crystals, none a known magnet or with a U, 83 quadrupole couplings lay typically 10% from the measured ones, but small ones can be far off, and in four salts with nearly degenerate d orbitals Fe's Mössbauer splittings were mostly 1.6 to 3 times too large."}, "notes": ["The gradients are for atoms at rest. Vzz is the tensor's principal value of largest size. A coupling is the size of eQVzz/h, for the isotope's tabulated quadrupole moment Q (Stone, IAEA, INDC(NDS)-0833, 2021). A site's number counts its element's sites in the structure's order.", "The gradients are those of the magnetic state, whose order, uneven filling of the orbitals or slight distortion can give a site a gradient or an asymmetry that the structure's symmetry forbids. Where it makes a site's atoms differ, the largest is given. An NQR line leaves out the hyperfine field of that order, which would split it.", "Our tests had no ²H, and no ¹⁴N in a molecule. Where water or a CH₃, NH₃ or NH₄ group turns, a measured coupling is an average, and can be far smaller.", "The remaining notes are on the crystal's structure and ground state.", "r²SCAN makes azides too stable beside N₂. So an azide can seem stable though the real one would release energy by giving off N₂.", "Without a U, the gap in r²SCAN+rVV10 of a compound with moments on an open d shell can be several times too narrow.", "r²SCAN+rVV10 can choose the wrong magnetic order, or give one to a crystal that really has none."], "caution": "Some of these results are doubtful; see the notes after them.", "values": {"sites": {"Co": {"Vzz_1e21_V_per_m2": -12.9, "asymmetry": 0.25, "Vzz_axis": "at 25° to its shortest bond (to N)", "isotope": "59Co", "quadrupole_coupling_size_MHz": 131, "highest_NQR_line_MHz": 27.8}, "C1": {"Vzz_1e21_V_per_m2": 3.42, "asymmetry": 0.34}, "C2": {"Vzz_1e21_V_per_m2": 3.56, "asymmetry": 0.83}, "C3": {"Vzz_1e21_V_per_m2": 3.33, "asymmetry": 0.84}, "C4": {"Vzz_1e21_V_per_m2": 2.41, "asymmetry": 0.8}, "C5": {"Vzz_1e21_V_per_m2": 3.08, "asymmetry": 0.86}, "O1": {"Vzz_1e21_V_per_m2": 10.1, "asymmetry": 0.87, "isotope": "17O", "quadrupole_coupling_size_MHz": 6.28, "highest_NQR_line_MHz": 1.69}, "O2": {"Vzz_1e21_V_per_m2": -13.4, "asymmetry": 0.67, "isotope": "17O", "quadrupole_coupling_size_MHz": 8.28, "highest_NQR_line_MHz": 2.31}, "O3": {"Vzz_1e21_V_per_m2": -13.2, "asymmetry": 0.39, "isotope": "17O", "quadrupole_coupling_size_MHz": 8.17, "highest_NQR_line_MHz": 2.38}, "N1": {"Vzz_1e21_V_per_m2": 6.58, "asymmetry": 0.22, "isotope": "14N", "quadrupole_coupling_size_MHz": 3.25, "highest_NQR_line_MHz": 2.62}, "N2": {"Vzz_1e21_V_per_m2": -0.89, "asymmetry": 0.15, "isotope": "14N", "quadrupole_coupling_size_MHz": 0.438, "highest_NQR_line_MHz": 0.345}, "N3": {"Vzz_1e21_V_per_m2": -7.7, "asymmetry": 0.38, "isotope": "14N", "quadrupole_coupling_size_MHz": 3.81, "highest_NQR_line_MHz": 3.22}, "N4": {"Vzz_1e21_V_per_m2": -1.75, "asymmetry": 0.32, "isotope": "14N", "quadrupole_coupling_size_MHz": 0.865, "highest_NQR_line_MHz": 0.718}, "N5": {"Vzz_1e21_V_per_m2": -7.88, "asymmetry": 0.44, "isotope": "14N", "quadrupole_coupling_size_MHz": 3.9, "highest_NQR_line_MHz": 3.35}, "H1": {"Vzz_1e21_V_per_m2": 3.36, "asymmetry": 0.11, "isotope": "2H", "quadrupole_coupling_size_MHz": 0.232, "highest_NQR_line_MHz": 0.181}, "H2": {"Vzz_1e21_V_per_m2": 3.06, "asymmetry": 0.14, "isotope": "2H", "quadrupole_coupling_size_MHz": 0.212, "highest_NQR_line_MHz": 0.166}, "H3": {"Vzz_1e21_V_per_m2": 2.75, "asymmetry": 0.07, "isotope": "2H", "quadrupole_coupling_size_MHz": 0.19, "highest_NQR_line_MHz": 0.146}, "H4": {"Vzz_1e21_V_per_m2": 2.74, "asymmetry": 0.07, "isotope": "2H", "quadrupole_coupling_size_MHz": 0.189, "highest_NQR_line_MHz": 0.145}, "H5": {"Vzz_1e21_V_per_m2": 2.78, "asymmetry": 0.08, "isotope": "2H", "quadrupole_coupling_size_MHz": 0.192, "highest_NQR_line_MHz": 0.148}}}, "structure": {"cell": {"a": 6.96, "b": 6.993, "c": 7.957, "alpha": 105.83, "beta": 95.57, "gamma": 101.64}, "sites": [["Co", "2i", 0.0613, 0.0427, 0.2179], ["C", "2i", 0.2697, 0.7711, 0.3375], ["C", "2i", 0.3022, 0.8096, 0.7923], ["C", "2i", 0.3792, 0.1054, 0.7169], ["C", "2i", 0.4247, 0.9108, 0.279], ["C", "2i", 0.4985, 0.797, 0.8017], ["O", "2i", 0.097, 0.8083, 0.3266], ["O", "2i", 0.1374, 0.292, 0.4456], ["O", "2i", 0.3196, 0.6396, 0.3979], ["N", "2i", 0.0551, 0.1992, 0.03], ["N", "2i", 0.1577, 0.3503, 0.0129], ["N", "2i", 0.2425, 0.9667, 0.7564], ["N", "2i", 0.2539, 0.4926, 0.9902], ["N", "2i", 0.3639, 0.0603, 0.23], ["H", "2i", 0.0489, 0.2922, 0.5344], ["H", "2i", 0.1934, 0.4313, 0.44], ["H", "2i", 0.1919, 0.6939, 0.8193], ["H", "2i", 0.333, 0.2285, 0.6787], ["H", "2i", 0.4575, 0.3303, 0.1662]], "relaxed_in": "r²SCAN+rVV10", "starting_structure": "a measured one from the Crystallography Open Database"}, "ground_state": {"method": "r²SCAN+rVV10", "program": "dft", "energy_above_hull_meV_per_atom": 248, "magnetic_order": "antiferromagnetic"}, "notes_on_the_results": {"notes": ["By Löwdin's projections, Co's d orbitals hold 7.26 electrons, and dxy + dx²−y² − (dxz + dyz)/2 − dz² is −0.42, with z along the axis of Vzz. These counts move charge from anions to cations, so they compare only between sites with like neighbours, and to about 0.03 electron. A positive imbalance makes Vzz more positive, but uneven p orbitals, which aren't counted, often outweigh it.", "Where the asymmetry is near 1, Vzz's sign and axis say little."]}, "run_times": {"this_property": ["r²SCAN+rVV10 single point with electric field gradients (76 atoms, 60 k-points, spin-polarised): 2.3 min on 16 vCPUs (AMD EPYC).", "r²SCAN+rVV10 single point (76 atoms, 60 k-points, spin-polarised): 2.0 min on 16 vCPUs (AMD EPYC).", "Together these used 69 vCPU-minutes."]}}